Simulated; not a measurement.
{"formula": "MgCrF5", "space_group": "C2/c", "property": "effective masses", "method": {"name": "r²SCAN+U without spin–orbit coupling or phonons, as the bare bands' conductivity masses, averaged over each edge's carriers at 300 K", "program": "The DFT code and BoltzTraP2 26.3.1"}, "notes": ["A carrier's mass is the harmonic mean over directions.", "The distance to the next band is the least at one k-point, among the states within 0.1 eV of the edge.", "A density-of-states mass is that of one band with both spins which would hold as many carriers.", "The moments are held in their order, which a real crystal may have lost at 300 K. Another order, even of nearly the same energy, can halve or double a heavy mass.", "Values are capped at 50 mₑ. A heavier mass is only rough, and the interpolation's noise can make it far too light.", "These masses can depend strongly on the U, and with the same U two codes differed by a quarter in one of our tests. Real carriers in such a crystal may hop as small polarons, which are left out.", "Coordinates of k are in the reciprocal axes of the conventional cell.", "The remaining notes are on the crystal's structure and ground state.", "In our tests on five chlorides and bromides, the gap in r²SCAN with a U was up to 1.5 eV too narrow. We have tested no fluoride, whose gap may be several eV too narrow.", "r²SCAN+U can choose the wrong magnetic order, or give one to a crystal that really has none."], "caution": "Some of these results are doubtful; see the notes after them.", "values": {"electron_mass_mₑ": 2.7, "electron_masses_by_direction_mₑ": {"along c": 0.92, "normal to the bc plane": "over 50", "along b": "over 50"}, "electron_density_of_states_mass_mₑ": 5.4, "effective_density_of_conduction_states_at_300_K_per_cm3": 3.1e+20, "conduction_bottom_at": "zone-boundary point k = (1, 0, 0)", "distance_to_the_next_conduction_band_of_its_spin_eV": 0.72, "distance_to_the_conduction_bottom_of_the_other_spin_eV": 1.16, "hole_mass_mₑ": 7.2, "hole_masses_by_direction_mₑ": {"at 2° from the normal to the bc plane": 5.2, "along b": 6.9, "at 2° from c": 13}, "hole_density_of_states_mass_mₑ": 4.2, "effective_density_of_valence_states_at_300_K_per_cm3": 2.2e+20, "valence_top_at": "zone-boundary point k = (1, 0, 0)", "distance_to_the_next_valence_band_of_its_spin_eV": 0.02, "distance_to_the_valence_top_of_the_other_spin_eV": 1.92}, "structure": {"cell": {"a": 8.374, "b": 6.105, "c": 7.251, "beta": 115.75}, "sites": [["Mg", "4e", 0, 0.4708, 0.25], ["Cr", "4a", 0, 0, 0], ["F", "4e", 0, 0.1121, 0.25], ["F", "8f", 0.0219, 0.3035, 0.9576], ["F", "8f", 0.247, 0.0404, 0.6346]], "relaxed_in": "r²SCAN+U (U = 1 eV on Cr)", "starting_structure": "a calculated one from the Materials Project"}, "ground_state": {"method": "r²SCAN+U", "program": "dft", "energy_above_hull_meV_per_atom": 50, "magnetic_order": "ferromagnetic", "kind_of_order_is_decided_in_this_method": false}, "notes_on_the_results": {"notes": ["Electrons, whose edge lies at the zone-boundary point k = (1, 0, 0): 0.92 mₑ along c, 80 normal to the bc plane and 91 along b, with a harmonic mean of 2.71. Their density-of-states mass, that of one band with both spins which would hold as many carriers as all their valleys do, is 5.38 mₑ. At the edge's own wavevector, the next band of its spin lies 0.80 eV higher. Among the states within 0.1 eV of the edge, that vertical distance falls to about 0.72 eV. The other spin's edge lies about 1.16 eV higher.", "The remaining notes are on the crystal's structure and ground state.", "Another structure of this formula, one built by analogy with a form of BaCrF₅, in space group P2_12_12_1, lies 7 meV per atom below the crystal.", "The magnetic order is undecided, since the lowest states are too close to rank with confidence.", "The gap depends on the order: in r²SCAN+U and on the same k-points, another state, with opposed spins and no net moment, has a gap that is 0.17 eV wider."], "on_the_method": {"known_error": "We have no test on magnets or on bands as narrow as its holes', whose masses depend strongly on the functional and the U, and whose real carriers often hop as small polarons."}}, "run_times": {"this_property": ["r²SCAN+U single point with band energies, 5 runs (14 atoms, 240 k-points, spin-polarised): from 16 s (bands at 93 k-points) to 36 s (bands at 320 k-points) on 16 vCPUs (AMD EPYC), summing to 2.4 min.", "BoltzTraP2, band interpolation and Boltzmann transport (14 atoms, 5 bands, 613 irreducible k-points): 7 s on 4 vCPUs (AMD EPYC).", "Together these used 39 vCPU-minutes."]}}